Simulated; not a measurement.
{"formula": "LaSc2Pd3", "space_group": "P4/mmm", "property": "relaxed structure and formation energy", "method": {"name": "r²SCAN", "program": "dft", "known_error": "On alloys and other crystals with few anions or none in our tests, it missed measured formation enthalpies by 0.05 eV per atom and volumes by 1.5% on average. Its competing phases and elements may have used any of our builds. Put on one zero, their energies agreed within 0.13 meV per atom in nine of ten, but about one magnetic run in fifty ended in another state."}, "notes": ["A learned potential took the relaxation's first steps, and DFT finished it. No distortion of lower symmetry was looked for, except any that an order of spins or orbitals brings, so the crystal may be unstable against one.", "The hull is built from a list of measured and predicted phases of these elements, in the same method. Most of those were relaxed by a learned potential and then loosely by DFT, which in a few left the potential's cell as it was.", "In our tests the cohesive energies of 22 transition metals missed by 0.4 eV per atom on average, and a compound carries its elements' errors in proportion.", "The states at the Fermi level are averaged over about 0.1 eV.", "A label such as Pd1 counts that element's sites, in the structure's order.", "The formation energy is relative to double hcp La, hcp Sc (ferromagnetic in r²SCAN, unlike the real metal; the moments lower that metal by about 40 meV per Sc atom) and fcc Pd (ferromagnetic in r²SCAN, unlike the real metal; the moments lower that metal by about 10 meV per Pd atom).", "Our list of phases has no other structure of this formula, so none was compared."], "structure": {"cell": {"a": 3.353, "c": 10.592}, "sites": [["La", "1a", 0, 0, 0], ["Sc", "2g", 0, 0, 0.3455], ["Pd", "1d", 0.5, 0.5, 0.5], ["Pd", "2h", 0.5, 0.5, 0.2087]], "relaxed_in": "r²SCAN", "before_relaxation": {"source": "a calculated one from the Alexandria database", "space_group": "P4/mmm", "cell": {"a": 3.344, "c": 10.755}, "sites": [["La", "1a", 0, 0, 0], ["Sc", "2g", 0, 0, 0.3441], ["Pd", "1d", 0.5, 0.5, 0.5], ["Pd", "2h", 0.5, 0.5, 0.2061]]}}, "values": {"formation_energy_eV_per_atom": -0.847, "energy_above_hull_meV_per_atom": 40, "cohesive_energy_eV_per_atom": 4.89, "band_gap_eV": 0.0, "states_at_fermi_level_per_eV_per_atom": 0.81, "unenhanced_sommerfeld_coefficient_mJ_per_K2_per_mol_of_atoms": 1.91, "density_g_per_cm3": 7.64, "volume_Å3_per_atom": 19.85, "magnetic_order": "none", "dimensions_of_bonding": 3, "is_polar": false, "nearest_neighbours_Å": {"Sc–Pd": 2.78, "La–Pd": 3.24}, "neighbours": {"La": "8 Pd at 3.24 Å, 4 La at 3.35 Å and 2 Sc at 3.66 Å", "Sc": "8 Pd (4 at 2.78 and 4 at 2.88 Å), 5 Sc (1 at 3.27 and 4 at 3.35 Å) and 1 La at 3.66 Å", "Pd1": "8 Sc at 2.88 Å and 6 Pd (2 at 3.09 and 4 at 3.35 Å)", "Pd2": "4 Sc at 2.78 Å, 5 Pd (1 at 3.09 and 4 at 3.35 Å) and 4 La at 3.24 Å"}, "lowest_mixture_of_other_formulas": [{"formula": "ScPd", "space_group": "Pm-3m", "share_of_atoms": 0.667, "formation_energy_eV_per_atom": -0.908, "structure_is_from": "the Materials Project"}, {"formula": "LaPd", "space_group": "Cmcm", "share_of_atoms": 0.333, "formation_energy_eV_per_atom": -0.844, "structure_is_from": "the Materials Project"}], "energy_above_that_mixture_meV_per_atom": 40}, "notes_on_the_results": {"notes": ["No lower state came from starting with parallel or opposed spins."]}, "run_times": {"relaxation_and_ground_state": ["The learned potential PET-MAD, first guess at the structure, which DFT may not use (6 atoms): 13 s on 4 vCPUs (AMD EPYC).", "r²SCAN single point, 10 runs: from 7 s (6 atoms, 256 k-points, light settings) to 27 s (12 atoms, 128 k-points, spin-polarised, light settings) on 4 vCPUs (AMD EPYC), summing to 2.4 min.", "r²SCAN relaxation (6 atoms, 324 k-points, 5 steps): 21 s on 4 vCPUs (Intel Xeon).", "r²SCAN relaxation (6 atoms, 726 k-points, 4 steps): 8 s on 16 vCPUs (AMD EPYC).", "r²SCAN single point with band energies (6 atoms, 392 k-points, bands at 196 k-points): 20 s on 4 vCPUs (AMD EPYC).", "Together these used 15 vCPU-minutes."]}}